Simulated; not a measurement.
{"film": "Ni", "face": "Ni(111)", "precursor": "Ni(Me-amd)2", "co_reactants": ["N2H4"], "abbreviations": {"HMe-amd": "N,N'-dimethylacetamidine, C4H10N2", "Me-amd": "N,N'-dimethylacetamidinate, C4H9N2"}, "about": "A calculated cycle of thermal atomic layer deposition (ALD), in growth on one face of the film itself, so it says nothing of nucleation on another material. Its values are calculated, and use a measurement only where they say so. The precursor and the process may never have been tried, and volatility wasn't calculated. * marks an adsorbed species, (g) a gas and (s) a solid. Formulas show which atoms are joined, and no multiple bonds.", "caveat": "In rev-vdW-DF2's tests of this slab with Cl, CO and an adatom, a finer k-mesh than the energies' moved an energy of adsorption by up to 0.01 eV (0.8%), a wider cell (where the site was the same) by 0.007 eV (0.4%), and more held layers by 0.01 eV (0.6%), where the percentages are of those energies' mean size. r²SCAN+rVV10 makes the clean slab a stronger magnet than rev-vdW-DF2 does (0.81 μB an atom against 0.65), and can stand apart on it: counted from CH₄ and H₂, it puts a C atom 0.48 eV higher, against at most 0.13 on the pure metals without spin.", "series": ["Thermal ALD on Ni(111) with N2H4, in which the metal's precursor changes", "Thermal ALD on Ni(111) from Ni(Me-amd)2, in which the co-reactant changes", "Thermal ALD from Ni(Me-amd)2 and N2H4, in which the film or its face changes"], "conditions": "Ni(Me-amd)2 at 10 Pa for 2 s, then N2H4 at 100 Pa for 10 s, each followed by 5 s in vacuum.", "method": {"slab": "The slab was cut from the crystal at rev-vdW-DF2's lattice (a = 3.497 Å), and is 6.1 Å thick, with its lowest 50% of atoms held. It's a magnet in rev-vdW-DF2, with up to 0.7 μB on an atom, and the learned potentials that proposed its structures take no spin.", "dft": "Plane-wave PAW DFT in our DFT code. Each adsorbed fragment and each step was calculated alone on a slab about 11 to 14 Å wide. Learned potentials proposed poses and paths, and rev-vdW-DF2 gave the structures and the adsorbates' harmonic vibrations. r²SCAN+rVV10, optB88-vdW and RPBE are single points on those. optB88-vdW is close kin to rev-vdW-DF2, so their agreement shows little. RPBE has no dispersion, and can leave a molecule unbound on those structures, which acts as a false barrier to its landing, so its kinetics means little for bulky precursors.", "network": "The steps were listed by rule: the loss of each ligand, the scissions of small fragments, chosen transfers of H and of ligands, and the ways to volatile products. A step outside that list may be faster. A metal complex or silane that any of our cycles doses is taken only in the pose in which it lands, even where a step makes it on the face. Some have a form that is lower by 0.2 to about 2 eV, so such a step can be far too slow. A larger ligand breaks down only by the one or two routes that a rough search with the learned potential PET-MAD found easiest, and takes H in one order. That choice matters: for one Ru precursor, adding other cycles' carbon fragments cut the growth 7 to 600 times, and the precursor's own deposition thousands of times.", "rates": "Harmonic transition-state theory, on the adsorbates' own modes less a saddle's lowest, with those under 50 cm⁻¹ raised to that, and ideal gases with their full entropy. There's no tunnelling, and equivalent paths count once. Diffusion and a molecule's landing in its adsorbed state are assumed to have no barrier. An atom joins or leaves a solid, with no barrier, as a bare adatom. On a flat face a lone one usually lies well above the solid, so the last ligand may leave more easily at a real step or island. A metal atom can also do so with one of the face's O, as at a kink, and in a further run with one halogen. Either can give etching, which may or may not be real. Where DFT's layers of a compound film's own elements, or of Al or Zn, gather into islands, atoms also pass straight between those and the solids, which can speed etching as well as growth, though a step's values are a lone adatom's. Other atoms first have to leave theirs.", "simulation": "Our own mean-field rate equations, with 15 sites a nm² and nothing fitted to measurements, ran from the clean face for up to 100 cycles. Residues can go on building up for thousands, so even a growth that isn't marked as still changing may later fall, or stop. By-products never return, one with a metal, Si or B but no C or H leaves no faster than its vapour pressure in that functional allows (where it isn't also a reactant, and the calculated solids and 100 Pa of O2 can make it up; RPBE's is often many powers of ten above the others', and can give false etching), and the face keeps its structure. In a cycle, residues stay on top and block the face, and a solid that their chemical potentials favour is only noted. The precursor was also run by itself, on the steps that all its cycles on this face share, and once more with its metal's carbides, nitrides, oxides and phosphides free to grow and one atomic layer of the film within reach. Any carbon of its own can also become graphite, with no barrier, in a third such run, and in no other. In those three its own O, and its N except on a nitride, are crowded as its other fragments are. No other solid has a surface of its own, so the model can miss the growth of an oxide that ends a real window. The cycles ended sooner only where they repeated exactly, or were very slow to integrate. Any others are marked as still changing if their deposit varied by over 5% plus 0.005 atoms a nm² in the last 30, unless they swing. A swing's mean can depend on the time steps. Bare foreign adatoms that are under 1e-20 a site name no solid, unless the face also holds islands of them, or bare carbon chains.", "crowding": "A fragment's binding weakens as in DFT's layers of it, or of one with the same two or more atoms other than H, and steeply beyond the densest, which a small cell can make too sharp for a large ligand. Any other, and NH3, is raised by the layer's spreading pressure times its van der Waals footprint, and if it's volatile by at most its binding. Any attraction in DFT's layers is left out, unless single atoms gather into islands. A gas with a calculated vapour pressure counts as volatile above 1e-4 Pa, a sharp switch that can itself start or stop the growth. Only this cycle's own layers lend their curves, so another cycle on this face may crowd the same fragment differently. A molecule that may lie on top of the layer takes almost no room, so one that evaporates slowly can pile up past a layer. A metal complex's saddle is raised as its reactants are, and any other by the mean of its two sides. There are no hydrogen bonds between unlike species, so NH3 and H2O are hindered too much. In 5678 of our rev-vdW-DF2 calculations of a fragment or a saddle in a layer of another, made after this rule was chosen, the mean rise was 0.52 eV, and 0.80 eV by this rule, whose mean error was 0.50 eV (77% of the rises' mean size). 40% of those layers were of O, CO, Cl or F, and 75% on pure metals. A full layer can jam, since a step's products need their whole size in it, which can give a false lack of growth. Growth can be very sensitive to those sizes: making one residue 7% smaller cut one cycle's a hundredfold, and giving fragments that differ only in H their own sizes, in place of one, moved some onsets by over 200 K, in several functionals alike. The model also assumes that H crowds only H, that bare metal atoms crowd only each other, that a co-reactant's own O, N, halogen, Si, B, Al or Zn species crowd only each other (but for O beside a halide or oxide precursor), and that all the rest crowd each other. In DFT's layers those groups do crowd each other. The assumption stands in for a real layer's defects and for reactions on top of it, so the groups' amounts can add up to more than a real face holds. One further run has a single group. Where a layer was calculated in two cells, and its lone fragment binds more strongly in the wider one than in the narrower, that gain is left out, as is any smaller repulsion."}, "checks_against_measurements": ["This model missed our pass mark against published processes (70% of each outcome right, and temperatures within 50 K, better than guessing their median and 75% in order). So did an earlier version, whose cases guided its changes. It ran at its own doses, on flat faces, and is fitted to no case, but wasn't built blind to any. Growth counted, self-limited or not, at any temperature that the paper tried, unless one foreign solid stayed favoured. The figures are rev-vdW-DF2's. Its new cases are too few for a pass. Of 6 processes that grew the metal, it grew it in 3, but all of those are just old cases with one more dose. In 6 that grew an oxide or a nitride, it grew no metal, but nothing else either. For 7 precursors, its temperatures of decomposition were a mean 219 K from the published ones (42% of the absolute temperature; +162 K with its sign), or 120 K (23%; +40 K) if their carbon can become graphite, against 85 K for guessing their median. Many of the published ones are only upper bounds, and one is disputed. On the old cases, which are no test of the changes, it grew the metal in 19 of the 24 that did (RPBE in 4, and rev-vdW-DF2 in 2 if every adsorbate crowds every other), and wrongly in 3 of the 11 that didn't. It was off by 78 K (16%; +58 K) in 18 lowest reported temperatures of growth, against 47 K for guessing, and by 267 K (50%; +255 K) in 8 of decomposition, or 126 K (24%; +37 K) with graphite, against 86 K. Temperatures outside 50 to 650 °C count as those ends, and without graphite 9 of the 15 precursors didn't decompose below 650 °C. Most of the processes that grew the metal burn the ligands of Ru, Rh or Ir, and none confirms the model's growth from a chloride, or of a silicide or an aluminide.", "The model also missed our pass mark on published processes for Co, Cu, Ni, Pt, W and four nitrides, with no silicide or aluminide among them. They were listed beforehand, but the model was then changed after runs on closely related cycles, and a few weren't calculated. In rev-vdW-DF2 it grew the metal in 13 of 15 that did (7 if every adsorbate crowds every other, and 4 in RPBE), though two of those were only a Cu precursor's own decomposition. The count stayed at 13 until more of nitrogen's steps were added, which made it 14, but that came after these results had been seen, so the gain is no test. It grew the metal in just 2 of 12 more that had been set aside as poorer tests. It grew a conducting nitride in 2 of 10 that did, and only from 450 °C. Of 28 that gave an oxide, another nitride or nothing, it wrongly grew the conductor in 11 (4 with that crowding), and nothing in 14. With O₂ or O₃ as the only co-reactant, all 12 processes of Co, Cu, Ni and W really gave oxides, but it gave the metal in 7. It was off by a mean 122 K (23% of the absolute temperature; +89 K with its sign) in 11 lowest reported temperatures of growth, most of all on the nitrides, against 79 K for guessing their median. In 11 temperatures of decomposition, many only bounds and none on Cu or Ni, it was off by 264 K (51%; +264 K), or 135 K (26%; +84 K) with graphite, against 66 K. Those figures count as 650 °C the 2 that didn't grow below that, and the 7 that didn't decompose (1 with graphite).", "Against the tabulated enthalpies of 26 whole reactions of 12 precursors (halides, carbonyls and RuO₄), for each molecule of precursor, the mean absolute error was 1.57 eV (47% of the mean size) in rev-vdW-DF2, 1.59 (47%) in r²SCAN+rVV10, 1.94 (57%) in optB88-vdW and 1.76 (52%) in RPBE. Every one was too far uphill in every method, so the methods' spread doesn't show this error. VASP repeated three of them in all but RPBE, and was a further 0.05 to 0.36 eV uphill (2% to 13% of the error). In rev-vdW-DF2, 93 differences between them of over 0.3 eV (5.1 on average) were 15% off, and 95% had the right sign. So rev-vdW-DF2 missed our pass mark (0.5 eV and 15%). For 3 that burn two precursors' ligands, the mean absolute error was 5.53 eV (8.9% of the mean size) in rev-vdW-DF2, 4.46 (7.1%) in r²SCAN+rVV10, 5.67 (9.1%) in optB88-vdW and 4.88 (7.8%) in RPBE. So rev-vdW-DF2 missed our pass mark (the same).", "Against 15 barriers of small molecules on Ru, Rh, Ir and NiAl, derived from measurements (three are those of functionals that match molecular beams, one of them RPBE), the mean absolute error was 0.41 eV (46% of the mean size) in rev-vdW-DF2, 0.50 (55%) in r²SCAN+rVV10, 0.35 (39%) in optB88-vdW and 0.16 (18%) in RPBE. On average rev-vdW-DF2 put the 7 from the gas 0.56 eV (77%) too low, the 5 splittings on the surface 0.29 eV (31%) too low and the 3 recombinations 0.28 eV (22%) too high. In rev-vdW-DF2, 29 differences between them of over 0.2 eV (0.87 on average) were 58% off, and 86% had the right sign. So rev-vdW-DF2 missed our pass mark (0.2 eV and 25%, with differences under 50% off and 85% right in sign). RPBE met it. Trends between faces are barely tested. No measured case had a halogen, a precursor or a large ligand, or was on Mo or a silicide.", "Against 9 binding energies of H, O and small molecules on Ru, Rh and Ir, derived from measurements, the mean absolute error was 0.33 eV (29% of the mean size) in rev-vdW-DF2, 0.49 (43%) in r²SCAN+rVV10, 0.33 (29%) in optB88-vdW and 0.29 (25%) in RPBE. In rev-vdW-DF2, all of them were too strong. RPBE's error is mostly that of NH₃ and two alkanes, which it binds too weakly or not at all. In rev-vdW-DF2, 7 differences between them of over 0.2 eV (0.61 on average) were 25% off, and 100% had the right sign. So rev-vdW-DF2 missed our pass mark (0.2 eV and 25%, with differences under 50% off and 85% right in sign). Trends between faces are barely tested. No measured case had a halogen, a precursor or a large ligand, or was on Mo or a compound."], "this_network": {"fragments": 68, "steps": {"with a saddle": 108}, "layers": 12}, "how_steps_are_given": "Each functional's list is the reaction energy and the barrier (electronic, in eV), and log10 of the rate constant per second at 200, 300 and 400 °C. All are for the bare face, and count from reactants that lie apart, so crowding changes them. A rate is the constant times each reactant's coverage, and a landing's is for one site at its dose's pressure. The bonds and the prefactor are rev-vdW-DF2's, and the prefactor goes with the electronic barrier at 300 °C. The lists of fastest steps rank only scissions, chosen transfers and desorption, and not additions or most other reverse steps, which may be faster.", "cycle": {"simulation": "rev-vdW-DF2's at 375 °C", "outcome": "self-limited growth", "its last cycle's balance for each Ni atom, to two figures, without traces but with side reactions, which an endless supply of gas can make huge": "Ni(Me-amd)2(g) + 1900 N2H4(g) → Ni(s) + 2 NHNH(g) + 8 HCN(g) + 3800 H2(g) + 1900 N2(g) + 0.059 NH3(g)", "route": "One closed route along that cycle's net flows, for one unit of Ni. Others run beside it, so its net reaction needn't be the balance.", "net": {"reaction": "Ni(Me-amd)2(g) + 2 N2H4(g) → Ni(s) + 8 HCN(g) + 9 H2(g)", "electronic energy, and free energy at 200, 300 and 400 °C with each gas at 1 bar, in eV": {"rev-vdW-DF2": [11.45, -0.26, -2.18, -4.13], "r²SCAN+rVV10": [12.89, 1.18, -0.75, -2.69], "optB88-vdW": [10.8, -0.92, -2.84, -4.78], "RPBE": [9.49, -2.23, -4.15, -6.09]}, "agreement": "The functionals agree on the sign at 300 °C, where they differ by up to 3.40 eV, or 137% of its mean size.", "by_other_methods": {"about": "Enthalpy at 298 K, partly from measurement. The gases and the solid's free atoms are in each method, in Gaussians, with rev-vdW-DF2's vibrations. The atoms condense by their elements' measured enthalpies of sublimation (CRC Handbook, 2000), and a compound forms from its elements in rev-vdW-DF2. It has no spin–orbit coupling, whose lowering of a heavy atom would put deposition further downhill. No rate or simulation uses it. Against the tabulated enthalpies of 12 reductions of gaseous halides and oxides by H₂, the mean absolute error was 0.46 eV (20% of the mean size) in ωB97M-V, 0.55 (23%) in ωB97M(2) and 0.35 (15%) in CCSD(T). So ωB97M-V missed our pass mark (0.5 eV and 15%). On the 26 reactions by which the slabs' methods were checked, the mean absolute error was 0.72 eV (21% of the mean size) in ωB97M-V, 0.85 (25%) in ωB97M(2) and 0.32 (9.4%) in CCSD(T). On the 3 that burn ligands, the mean absolute error was 1.68 eV (2.7% of the mean size) in ωB97M-V, 1.68 (2.7%) in ωB97M(2) and 0.32 (2.1%) in CCSD(T) (on the 1 that gave a value). No scored case had Rh or Ir. The double hybrid ωB97M(2) can break down on Ni and Co complexes: it gives 4.0 eV for Ni(CO)4 → Ni + 4 CO, over twice CCSD(T)'s 1.9. No scored case had Co.", "enthalpy_at_25_°C_eV": {"CCSD(T)": 7.63, "ωB97M-V": 8.3, "ωB97M(2)": 8.47}}}, "doses": [{"dose": "Ni(Me-amd)2", "sum": "Ni(Me-amd)2(g) → Ni(s) + 4 HCN(g) + 7 H2(g) + 2 C2*", "steps": [{"step": "Ni(Me-amd)2(g) → Ni(Me-amd)2*", "rev-vdW-DF2": [-3.37, 0.0, 3.7, 3.7, 3.7], "r²SCAN+rVV10": [-3.81, 0.0, 3.7, 3.7, 3.7], "optB88-vdW": [-3.37, 0.0, 3.7, 3.7, 3.7], "RPBE": [0.29, 0.29, -11.0, -10.4, -9.9]}, {"step": "Ni(Me-amd)2* → Ni(CH3NC(CH3)NCH2)(Me-amd)* + H*", "rev-vdW-DF2": [-0.22, 0.6, 8.1, 9.0, 9.6], "r²SCAN+rVV10": [-0.15, 0.65, 7.5, 8.5, 9.2], "optB88-vdW": [-0.14, 0.7, 7.0, 8.1, 8.9], "RPBE": [-0.05, 0.75, 6.5, 7.7, 8.5], "bonds_at_the_saddle": "C–H 1.52 Å", "log10_prefactor": 14.3}, {"step": "Ni(CH3NC(CH3)NCH2)(Me-amd)* → Ni(Me-amd)* + CH3NC(CH3)NCH2*", "note": "Its top is the highest of several saddles.", "rev-vdW-DF2": [0.31, 0.99, 4.6, 6.4, 7.7], "r²SCAN+rVV10": [0.08, 0.76, 7.0, 8.5, 9.5], "optB88-vdW": [0.18, 0.97, 4.9, 6.7, 7.9], "RPBE": [-0.65, 0.55, 9.3, 10.3, 11.1], "bonds_at_the_saddle": "Ni–N 2.63 Å", "log10_prefactor": 15.2}, {"step": "Ni(Me-amd)* → Ni* + Me-amd*", "rev-vdW-DF2": [0.19, 0.41, 8.8, 9.5, 10.0], "r²SCAN+rVV10": [0.18, 0.51, 7.7, 8.6, 9.3], "optB88-vdW": [0.21, 0.4, 8.9, 9.6, 10.1], "RPBE": [0.19, 0.33, 9.6, 10.2, 10.6], "bonds_at_the_saddle": "Ni–N 3.47 Å", "log10_prefactor": 13.1}, {"step": "Me-amd* → CH3NC(CH3)NCH2* + H*", "rev-vdW-DF2": [-0.19, 0.55, 8.7, 9.5, 10.1], "r²SCAN+rVV10": [-0.1, 0.64, 7.8, 8.7, 9.4], "optB88-vdW": [-0.12, 0.65, 7.6, 8.6, 9.3], "RPBE": [-0.04, 0.69, 7.3, 8.3, 9.1], "bonds_at_the_saddle": "C–H 1.52 Å", "log10_prefactor": 14.4}, {"step": "CH3NC(CH3)NCH2* → CH3NC(CH3)NCH* + H*", "times": "2", "rev-vdW-DF2": [-0.09, 0.57, 8.6, 9.4, 10.0], "r²SCAN+rVV10": [-0.03, 0.6, 8.2, 9.1, 9.8], "optB88-vdW": [0.01, 0.68, 7.4, 8.5, 9.2], "RPBE": [0.04, 0.68, 7.4, 8.5, 9.2], "bonds_at_the_saddle": "C–H 1.62 Å", "log10_prefactor": 14.4}, {"step": "CH3NC(CH3)NCH* → CH3NC(CH3)NC* + H*", "times": "2", "rev-vdW-DF2": [-0.38, 0.49, 9.2, 9.9, 10.4], "r²SCAN+rVV10": [-0.22, 0.64, 7.6, 8.6, 9.3], "optB88-vdW": [-0.38, 0.5, 9.0, 9.8, 10.3], "RPBE": [-0.53, 0.31, 11.1, 11.5, 11.7], "bonds_at_the_saddle": "C–H 1.45 Å", "log10_prefactor": 14.2}, {"step": "CH3NC(CH3)NC* → CH2NC(CH3)NC* + H*", "times": "2", "rev-vdW-DF2": [0.06, 0.78, 5.8, 6.9, 7.8], "r²SCAN+rVV10": [0.16, 0.83, 5.2, 6.5, 7.4], "optB88-vdW": [0.13, 0.89, 4.6, 6.0, 6.9], "RPBE": [0.33, 1.03, 3.2, 4.8, 5.9], "bonds_at_the_saddle": "C–H 1.54 Å", "log10_prefactor": 13.8}, {"step": "CH2NC(CH3)NC* → CHNC(CH3)NC* + H*", "times": "2", "rev-vdW-DF2": [-0.18, 0.5, 9.0, 9.7, 10.2], "r²SCAN+rVV10": [-0.24, 0.44, 9.7, 10.3, 10.7], "optB88-vdW": [-0.07, 0.62, 7.7, 8.7, 9.4], "RPBE": [-0.06, 0.67, 7.2, 8.3, 9.0], "bonds_at_the_saddle": "C–H 1.64 Å", "log10_prefactor": 14.1}, {"step": "CHNC(CH3)NC* → CNC(CH3)NC* + H*", "times": "2", "rev-vdW-DF2": [-0.72, 0.18, 13.0, 13.1, 13.1], "r²SCAN+rVV10": [-0.7, 0.17, 13.0, 13.1, 13.1], "optB88-vdW": [-0.7, 0.22, 12.5, 12.8, 12.9], "RPBE": [-0.85, 0.03, 13.0, 13.1, 13.1], "bonds_at_the_saddle": "C–H 1.44 Å", "log10_prefactor": 14.6}, {"step": "CNC(CH3)NC* → CNC(CH2)NC* + H*", "times": "2", "rev-vdW-DF2": [0.64, 1.73, -4.0, -1.2, 0.9], "r²SCAN+rVV10": [0.63, 1.79, -4.7, -1.7, 0.4], "optB88-vdW": [0.65, 1.74, -4.2, -1.3, 0.8], "RPBE": [0.76, 2.08, -7.8, -4.3, -1.8], "bonds_at_the_saddle": "C–H 1.83 Å", "log10_prefactor": 14.0}, {"step": "CNC(CH2)NC* → CH2CNC* + CN*", "times": "2", "rev-vdW-DF2": [0.76, 1.44, -1.5, 1.1, 2.8], "r²SCAN+rVV10": [0.4, 1.38, -0.8, 1.6, 3.3], "optB88-vdW": [0.84, 1.5, -2.1, 0.6, 2.4], "RPBE": [1.3, 1.95, -6.9, -3.4, -0.9], "bonds_at_the_saddle": "C–N 1.92 Å", "log10_prefactor": 13.8}, {"step": "CH2CNC* → CH2C* + CN*", "times": "2", "rev-vdW-DF2": [-0.59, 0.42, 9.3, 10.0, 10.6], "r²SCAN+rVV10": [-0.79, 0.41, 9.4, 10.2, 10.7], "optB88-vdW": [-0.61, 0.4, 9.5, 10.2, 10.7], "RPBE": [-0.59, 0.4, 9.5, 10.3, 10.8], "bonds_at_the_saddle": "N–C 1.84 Å", "log10_prefactor": 13.7}, {"step": "CH2C* → CHC* + H*", "times": "2", "rev-vdW-DF2": [-0.03, 0.84, 5.4, 6.7, 7.6], "r²SCAN+rVV10": [-0.11, 0.75, 6.3, 7.5, 8.3], "optB88-vdW": [0.08, 0.96, 4.1, 5.6, 6.7], "RPBE": [0.16, 1.01, 3.6, 5.2, 6.4], "bonds_at_the_saddle": "C–H 1.34 Å", "log10_prefactor": 14.1}, {"step": "CHC* → C2* + H*", "times": "2", "rev-vdW-DF2": [0.51, 1.3, 1.0, 3.1, 4.7], "r²SCAN+rVV10": [0.42, 1.28, 1.2, 3.3, 4.8], "optB88-vdW": [0.53, 1.35, 0.4, 2.6, 4.2], "RPBE": [0.57, 1.35, 0.4, 2.7, 4.3], "bonds_at_the_saddle": "C–H 1.46 Å", "log10_prefactor": 14.5}, {"step": "CN* + H* → HCN*", "times": "4", "rev-vdW-DF2": [-0.07, 1.0, 3.3, 5.2, 6.5], "r²SCAN+rVV10": [0.06, 1.1, 2.3, 4.3, 5.7], "optB88-vdW": [-0.07, 1.02, 3.1, 5.0, 6.3], "RPBE": [-0.09, 1.0, 3.3, 5.2, 6.5], "bonds_at_the_saddle": "C–H 1.66 Å", "log10_prefactor": 13.9}, {"step": "HCN* → HCN(g)", "times": "4", "rev-vdW-DF2": [1.7, 1.7, -0.9, 2.2, 4.3], "r²SCAN+rVV10": [1.92, 1.92, -3.2, 0.3, 2.7], "optB88-vdW": [1.55, 1.55, 0.7, 3.5, 5.4], "RPBE": [0.83, 0.83, 8.3, 9.8, 10.8], "log10_prefactor": 17.1}, {"step": "2 H* → H2*, with no saddle by assumption", "times": "7", "note": "Many starts of H2* fell apart as they relaxed on the learned potential PET-MAD, so the simulation lets it split and rejoin with no saddle, beside any path that has one. DFT didn't test that.", "reaction_energy_eV": {"rev-vdW-DF2": 0.82, "r²SCAN+rVV10": 0.85, "optB88-vdW": 0.79, "RPBE": 0.76}}, {"step": "H2* → H2(g)", "times": "7", "rev-vdW-DF2": [0.26, 0.26, 11.8, 12.2, 12.4], "r²SCAN+rVV10": [0.35, 0.35, 10.9, 11.4, 11.7], "optB88-vdW": [0.2, 0.2, 12.5, 12.7, 12.9], "RPBE": [0.0, 0.0, 13.0, 13.1, 13.1], "log10_prefactor": 14.4}, {"step": "Ni* → Ni(s)", "reaction_energy_eV": {"rev-vdW-DF2": -1.17, "r²SCAN+rVV10": -1.26, "optB88-vdW": -1.11, "RPBE": -1.05}}]}, {"dose": "N2H4", "sum": "2 N2H4(g) + 2 C2* → 4 HCN(g) + 2 H2(g)", "steps": [{"step": "N2H4(g) → N2H4*", "times": "2", "rev-vdW-DF2": [-1.29, 0.0, 5.2, 5.1, 5.1], "r²SCAN+rVV10": [-1.46, 0.0, 5.2, 5.1, 5.1], "optB88-vdW": [-1.28, 0.0, 5.2, 5.1, 5.1], "RPBE": [-0.39, 0.0, 4.5, 4.0, 3.7]}, {"step": "N2H4* → 2 NH2*", "times": "2", "rev-vdW-DF2": [-1.44, 0.54, 9.0, 9.8, 10.4], "r²SCAN+rVV10": [-1.59, 0.63, 8.0, 9.0, 9.7], "optB88-vdW": [-1.46, 0.48, 9.6, 10.3, 10.9], "RPBE": [-1.36, 0.51, 9.3, 10.1, 10.7], "bonds_at_the_saddle": "N–N 2.11 Å", "log10_prefactor": 14.5}, {"step": "NH2* → NH* + H*", "times": "4", "rev-vdW-DF2": [-0.38, 0.74, 7.2, 8.2, 9.0], "r²SCAN+rVV10": [-0.31, 0.8, 6.5, 7.7, 8.5], "optB88-vdW": [-0.32, 0.82, 6.3, 7.5, 8.3], "RPBE": [-0.23, 0.87, 5.7, 7.0, 8.0], "bonds_at_the_saddle": "N–H 1.36 Å", "log10_prefactor": 14.7}, {"step": "NH* → H* + N*", "times": "4", "rev-vdW-DF2": [0.29, 1.37, 0.8, 3.1, 4.7], "r²SCAN+rVV10": [0.36, 1.47, -0.3, 2.2, 3.9], "optB88-vdW": [0.32, 1.43, 0.2, 2.6, 4.3], "RPBE": [0.35, 1.4, 0.5, 2.8, 4.4], "bonds_at_the_saddle": "N–H 1.39 Å", "log10_prefactor": 15.1}, {"step": "C2* + H* → CHC*", "times": "2", "rev-vdW-DF2": [-0.51, 0.79, 5.5, 6.9, 7.9], "r²SCAN+rVV10": [-0.42, 0.86, 4.7, 6.3, 7.4], "optB88-vdW": [-0.53, 0.82, 5.1, 6.6, 7.6], "RPBE": [-0.57, 0.78, 5.6, 7.0, 7.9], "bonds_at_the_saddle": "C–H 1.46 Å", "log10_prefactor": 13.8}, {"step": "CHC* + H* → C2H2*", "times": "2", "rev-vdW-DF2": [-0.31, 0.82, 5.1, 6.6, 7.7], "r²SCAN+rVV10": [-0.29, 0.84, 4.9, 6.5, 7.6], "optB88-vdW": [-0.34, 0.83, 4.9, 6.5, 7.6], "RPBE": [-0.39, 0.85, 4.8, 6.3, 7.5], "bonds_at_the_saddle": "C–H 1.77 Å", "log10_prefactor": 13.8}, {"step": "C2H2* → 2 CH*", "times": "2", "rev-vdW-DF2": [0.32, 1.07, 2.0, 4.0, 5.3], "r²SCAN+rVV10": [0.52, 1.18, 0.8, 2.9, 4.4], "optB88-vdW": [0.28, 1.07, 2.0, 4.0, 5.3], "RPBE": [0.31, 1.09, 1.8, 3.8, 5.2], "bonds_at_the_saddle": "C–C 1.90 Å", "log10_prefactor": 13.3}, {"step": "CH* + N* → HCN*", "times": "4", "rev-vdW-DF2": [-0.06, 1.17, 0.8, 3.0, 4.5], "r²SCAN+rVV10": [-0.3, 1.12, 1.3, 3.4, 4.9], "optB88-vdW": [-0.04, 1.19, 0.6, 2.8, 4.4], "RPBE": [-0.07, 1.19, 0.6, 2.9, 4.4], "bonds_at_the_saddle": "C–N 1.84 Å", "log10_prefactor": 13.3}, {"step": "HCN* → HCN(g)", "times": "4", "values": "as above"}, {"step": "2 H* → H2*, with no saddle by assumption", "times": "2", "values": "as above"}, {"step": "H2* → H2(g)", "times": "2", "values": "as above"}]}]}, "competing_reactions": {"fastest_steps_of_each_reactant_and_ligand": {"Ni(Me-amd)2*": [{"step": "Ni(Me-amd)2* → Ni(CH3NC(CH3)NCH2)(Me-amd)* + H*", "values": "as above"}, {"step": "Ni(Me-amd)2* → Ni(Me-amd)* + Me-amd*", "rev-vdW-DF2": [0.27, 0.94, 5.5, 7.3, 8.5], "r²SCAN+rVV10": [0.03, 0.78, 7.2, 8.7, 9.7], "optB88-vdW": [0.16, 0.85, 6.5, 8.1, 9.2], "RPBE": [-0.67, 0.32, 12.1, 12.7, 13.1], "bonds_at_the_saddle": "Ni–N 2.97 Å", "log10_prefactor": 15.6}, {"step": "Ni(Me-amd)2* + H* → Ni(Me-amd)* + HMe-amd*", "note": "Its top is the highest of several saddles.", "rev-vdW-DF2": [0.55, 1.54, -0.5, 2.4, 4.4], "r²SCAN+rVV10": [0.49, 1.59, -1.0, 2.0, 4.0], "optB88-vdW": [0.45, 1.5, -0.1, 2.7, 4.7], "RPBE": [-0.2, 1.07, 4.5, 6.5, 7.9], "bonds_at_the_saddle": "Ni–N 1.96 Å, N–H 1.43 Å", "log10_prefactor": 15.9}, {"step": "Ni(Me-amd)2* → Ni(Me-amd)2(g)", "rev-vdW-DF2": [3.37, 3.37, -11.2, -5.0, -0.6], "r²SCAN+rVV10": [3.81, 3.81, -15.9, -8.9, -4.0], "optB88-vdW": [3.37, 3.37, -11.2, -5.0, -0.7], "RPBE": [-0.29, 0.0, 13.0, 13.1, 13.1], "log10_prefactor": 24.6}], "N2H4*": [{"step": "N2H4* → 2 NH2*", "values": "as above"}, {"step": "N2H4* → NH2NH* + H*", "rev-vdW-DF2": [-0.51, 0.92, 6.0, 7.3, 8.2], "r²SCAN+rVV10": [-0.64, 1.0, 5.1, 6.6, 7.6], "optB88-vdW": [-0.47, 0.96, 5.5, 6.9, 7.9], "RPBE": [-0.36, 0.99, 5.2, 6.6, 7.7], "bonds_at_the_saddle": "N–H 1.57 Å", "log10_prefactor": 15.4}, {"step": "Me-amd* + N2H4* → HMe-amd* + NH2NH*", "rev-vdW-DF2": [-0.23, 0.61, 6.4, 7.2, 7.8], "r²SCAN+rVV10": [-0.18, 0.68, 5.6, 6.5, 7.2], "optB88-vdW": [-0.18, 0.64, 6.0, 6.9, 7.5], "RPBE": [0.1, 1.03, 1.8, 3.4, 4.6], "bonds_at_the_saddle": "N–H 1.35 Å, N–H 1.26 Å", "log10_prefactor": 12.5}, {"step": "N2H4* → N2H4(g)", "rev-vdW-DF2": [1.29, 1.29, 4.2, 6.4, 7.9], "r²SCAN+rVV10": [1.46, 1.46, 2.3, 4.8, 6.6], "optB88-vdW": [1.28, 1.28, 4.3, 6.5, 8.0], "RPBE": [0.39, 0.39, 13.0, 13.1, 13.1], "log10_prefactor": 17.7}], "Me-amd*": [{"step": "Me-amd* → CH3NC(CH3)NCH2* + H*", "values": "as above"}, {"step": "Me-amd* + N2H4* → HMe-amd* + NH2NH*", "values": "as above"}]}, "the_precursor_alone": {"about": "One dose and purge of the precursor on the clean face at 400 °C, in rev-vdW-DF2's simulation.", "gases_given_off_less_taken_up_per_nm2": {"H2(g)": 17, "HCN(g)": 9.5, "Ni(Me-amd)2(g)": -2.4, "C2H2(g)": 0.02}, "left_on_each_nm2": {"C2*": 4.7, "C*": 0.093}, "one_of_its_routes": "Ni(Me-amd)2(g) → Ni(s) + 4 HCN(g) + 7 H2(g) + 2 C2*", "steps": [{"step": "Ni(Me-amd)2(g) → Ni(Me-amd)2*", "values": "as above"}, {"step": "Ni(Me-amd)2* → Ni(CH3NC(CH3)NCH2)(Me-amd)* + H*", "values": "as above"}, {"step": "Ni(CH3NC(CH3)NCH2)(Me-amd)* → Ni(Me-amd)* + CH3NC(CH3)NCH2*", "values": "as above"}, {"step": "Ni(Me-amd)* → Ni* + Me-amd*", "values": "as above"}, {"step": "Me-amd* → CH3NC(CH3)NCH2* + H*", "values": "as above"}, {"step": "CH3NC(CH3)NCH2* → CH3NC(CH3)NCH* + H*", "times": "2", "values": "as above"}, {"step": "CH3NC(CH3)NCH* → CH3NC(CH3)NC* + H*", "times": "2", "values": "as above"}, {"step": "CH3NC(CH3)NC* → CH2NC(CH3)NC* + H*", "times": "2", "values": "as above"}, {"step": "CH2NC(CH3)NC* → CHNC(CH3)NC* + H*", "times": "2", "values": "as above"}, {"step": "CHNC(CH3)NC* → CNC(CH3)NC* + H*", "times": "2", "values": "as above"}, {"step": "CNC(CH3)NC* → CNC(CH2)NC* + H*", "times": "2", "values": "as above"}, {"step": "CNC(CH2)NC* → CH2CNC* + CN*", "times": "2", "values": "as above"}, {"step": "CH2CNC* → CH2C* + CN*", "times": "2", "values": "as above"}, {"step": "CH2C* → CHC* + H*", "times": "2", "values": "as above"}, {"step": "CHC* → C2* + H*", "times": "2", "values": "as above"}, {"step": "CN* + H* → HCN*", "times": "4", "values": "as above"}, {"step": "HCN* → HCN(g)", "times": "4", "values": "as above"}, {"step": "2 H* → H2*, with no saddle by assumption", "times": "7", "values": "as above"}, {"step": "H2* → H2(g)", "times": "7", "values": "as above"}, {"step": "Ni* → Ni(s)", "values": "as above"}]}, "by_thermodynamics": {"about": "Each reactant's most favourable overall reaction by itself or with the film, whatever its rate, among the calculated solids and this network's gases, by rev-vdW-DF2's free energy at 300 °C.", "Ni(Me-amd)2": {"reaction": "Ni(Me-amd)2(g) → Ni(s) + 7/2 C(s) + 2 N2(g) + 9/2 CH4(g)", "electronic energy, and free energy at 200, 300 and 400 °C with each gas at 1 bar, in eV": {"rev-vdW-DF2": [-3.62, -7.42, -8.11, -8.79], "r²SCAN+rVV10": [-3.66, -7.45, -8.15, -8.83], "optB88-vdW": [-3.75, -7.54, -8.24, -8.92], "RPBE": [-4.39, -8.19, -8.88, -9.56]}, "agreement": "The functionals agree on the sign at 300 °C, where they differ by up to 0.77 eV, or 9% of its mean size."}, "N2H4": {"reaction": "N2H4(g) → 2 H2(g) + N2(g)", "electronic energy, and free energy at 200, 300 and 400 °C with each gas at 1 bar, in eV": {"rev-vdW-DF2": [-0.21, -1.88, -2.13, -2.38], "r²SCAN+rVV10": [-0.06, -1.73, -1.98, -2.23], "optB88-vdW": [-0.34, -2.0, -2.25, -2.51], "RPBE": [-0.4, -2.07, -2.32, -2.57]}, "agreement": "The functionals agree on the sign at 300 °C, where they differ by up to 0.34 eV, or 16% of its mean size."}}, "decomposition_in_the_gas": {"method": "Single points in Gaussian bases in our DFT code, on PBE0-D3(BJ) structures, for the single steps that a search with the learned potential OrbMol-v2 found likeliest. Saddles have transition-state theory's rates, and bonds that break without one a ceiling, from rejoining at every collision. The rates are for 10 Pa of the vapour in 100 Pa of N2, and are forward ones alone, so less is lost where the products rejoin. Surfaces, chains and routes of several steps aren't counted, and can be far faster. Against 5 measured rates of silanes' and aluminium alkyls' eliminations at high pressure, the rates were off by a mean factor of 18.1 in ωB97M-V, 19.8 in PBE0-D3(BJ) and 86.0 in r²SCAN-D4. As free-energy barriers, in ωB97M-V, 8 differences between them of over 0.2 eV (0.68 on average) were 29% off, and 100% had the right sign. So ωB97M-V missed our pass mark (tenfold, with differences under 50% off and 85% right in sign). No transition metal's rate was checked, nor the slowing at low pressure. These rates aren't in the simulation.", "Ni(Me-amd)2": {"fastest_at_400_°C": "Ni(Me-amd)2 → NiH(Me-amd) + CH3NC(CH3)NCH2", "doubts": ["Some of these results are doubtful; see the notes after them."], "log10 of a ceiling on the calculated channels' forward rate per second at 200, 300 and 400 °C": {"ωB97M-V": [-7.4, -2.3, 1.3], "PBE0-D3(BJ)": [-8.8, -3.4, 0.4], "r²SCAN-D4": [-7.5, -3.5, -0.3], "ωB97M(2)": [-10.5, -4.7, -1.8], "CCSD(T)": [-9.3, -5.1, -1.8]}, "notes_on_the_results": {"doubts": ["The fastest channel, Ni(Me-amd)2 → NiH(Me-amd) + CH3NC(CH3)NCH2, needs a change of spin, so its real rate may be lower by many powers of ten.", "ωB97M-V's energy of Ni(Me-amd)2 → NiH(Me-amd) + CH3NC(CH3)NCH2 is 43 kJ/mol below CCSD(T)'s 326 (both electronic), so the main value is unsure.", "The energy of Ni(Me-amd)2 → NiH(Me-amd) + CH3NC(CH3)NCH2 by ωB97M(2) lies 43 kJ/mol outside the other functionals' 283 to 305 (all electronic). Either side may be wrong."]}}, "N2H4": {"fastest_at_400_°C": "N2H4 → 2 NH2", "doubts": ["The total lacks N2H4 → NHNH + H2, which has no rate but may be faster."], "log10 of a ceiling on the calculated channels' forward rate per second at 200, 300 and 400 °C": {"ωB97M-V": [-16.7, -11.6, -8.0], "PBE0-D3(BJ)": [-16.1, -11.1, -7.6], "r²SCAN-D4": [-13.5, -9.0, -5.9], "ωB97M(2)": [-16.8, -11.7, -8.1], "CCSD(T)": [-15.6, -10.7, -7.3]}}}}, "simulated_growth": {"about": "Simulated every 25 °C. Growth is the metal's atoms a nm² in the last cycle, and counts from 0.15. It's unlimited, as in chemical vapour deposition, if it's over 30 or if a dose of the precursor by itself still deposits over a quarter as much after 200 to 1,900 s of it, on the shared steps, which lack any traps or routes that this cycle's add. That deposit may then still be changing, by tenfold or more. What one reactant deposits otherwise is named at about that share, and etching is a net loss of the metal. Such rates assume an endless supply of gas. Self-limited growth needn't be saturated, since the cycle may clear the residues that stop a reactant by itself. A window is where growth is self-limited, the metal's share of the deposit is within 9 at.% of the film's, the precursor doesn't go on depositing with its residues, and no foreign solid is named. One is named only if it's favoured at the end of every dose (in unlimited growth, of the precursor's), among the elements and the incomplete set of compounds, nearly all binary, that were calculated. The face also has to hold over one atom a nm² of each of its foreign elements, even if only in whole ligands, so a solid may be favoured within a window too. Of several, the one that gains most for each of its atoms is named, though another may be more stable. All four functionals put every checked deposition from a halide, a carbonyl or RuO4 too far uphill, by about half of its enthalpy's mean size, so a lack of growth, or etching, may be false even where they agree.", "doubt": "The precursor's carbon has no sink in the model's main runs, so any that stays shuts the face, and limits the growth by assumption. A lack of deposition by the precursor alone, or a window's upper end, is therefore no sign that it's stable. In the other limit, if its carbon can also become graphite with no barrier, which may be too easy, the precursor alone first goes on depositing at 300 °C in rev-vdW-DF2. Only bare C atoms and chains become graphite, so any other fragments can jam the face, and delay that by over 100 K. Near or below the simulated amounts of N*, DFT's layers rebuild the face or react, so their saturation is unsure, and a real face may go on reacting.", "rev-vdW-DF2": {"outcomes": {"50 to 75 °C": "no growth of Ni, with solid Ni3N (which is unstable to its elements at 300 °C, and so stands for an impure film) favoured", "100 to 250 °C": "no growth of Ni, with solid C favoured", "275 to 300 °C": "self-limited growth, with solid C favoured", "325 to 650 °C": "self-limited growth"}, "°C": [100, 150, 200, 250, 300, 350, 400], "Ni in a cycle": [0, 0, 0, 0.0065, 0.93, 2.1, 3.0], "Ni from the precursor alone, with no sink for its carbon": [0, 0, 0, 0, 0, 0, 0], "Ni from the precursor alone, if its residues can form solids, and its carbon graphite, with no barrier": [0, 0, 0, 0.014, 0.46, 2.5, 13], "C left in broken ligands by its first dose": [12, 12, 12, 12, 11, 7.5, 9.5], "at_250_°C_where_the_cycles_give_no_growth": {"left_on_each_nm2": {"N*": 8.8, "CNC(CH3)NC*": 3.0}, "most_limiting_step": "CNC(CH2)NC* → CH2CNC* + CN*, in the dose and purge of N2H4. Its barrier on the bare face is 1.44 eV. Made ten times faster both ways, it raises the growth a few cycles later from 0.0065 to 0.081, the most of 40 tried that pile up no residue. Over the last 20 of 200 more cycles the mean growth is 0.081 with that haste, and 0.0065 without."}}, "r²SCAN+rVV10": {"outcomes": {"50 to 75 °C": "no growth of Ni, with solid Ni3N (which is unstable to its elements at 300 °C, and so stands for an impure film) favoured", "100 to 275 °C": "no growth of Ni, with solid C favoured", "300 to 325 °C": "self-limited growth, with solid C favoured", "350 to 650 °C": "self-limited growth"}, "°C": [100, 150, 200, 250, 300, 350, 400], "Ni in a cycle": [0, 0, 0, 0.0056, 0.45, 1.8, 2.9], "Ni from the precursor alone, with no sink for its carbon": [0, 0, 0, 0, 0, 0, 0], "Ni from the precursor alone, if its residues can form solids, and its carbon graphite, with no barrier": [0, 0, 0, 0.0083, 0.18, 1.8, 8.4], "C left in broken ligands by its first dose": [15, 15, 15, 14, 12, 9.0, 9.4], "at_275_°C_where_the_cycles_give_no_growth": {"left_on_each_nm2": {"N*": 8.8, "CNC(CH3)NC*": 3.5, "NH*": 0.25}, "most_limiting_step": "CNC(CH3)NC* → CNC(CH2)NC* + H*, in the dose and purge of Ni(Me-amd)2. Its barrier on the bare face is 1.79 eV. Made ten times faster both ways, it raises the growth a few cycles later from 0.069 to 0.18, the most of 42 tried that pile up no residue. Over the last 20 of 200 more cycles the mean growth is 0.19 with that haste, and 0.069 without."}}, "optB88-vdW": {"outcomes": {"50 to 75 °C": "no growth of Ni, with solid Ni3N (which is unstable to its elements at 300 °C, and so stands for an impure film) favoured", "100 to 275 °C": "no growth of Ni, with solid C favoured", "300 to 325 °C": "self-limited growth, with solid C favoured", "350 to 650 °C": "self-limited growth"}, "°C": [100, 150, 200, 250, 300, 350, 400], "Ni in a cycle": [0, 0, 0, 0, 0.76, 1.9, 3.1], "Ni from the precursor alone, with no sink for its carbon": [0, 0, 0, 0, 0.017, 0, 0], "Ni from the precursor alone, if its residues can form solids, and its carbon graphite, with no barrier": [0, 0, 0, 0.0057, 0.35, 2.0, 8.5], "C left in broken ligands by its first dose": [12, 12, 12, 12, 11, 7.1, 9.4], "at_275_°C_where_the_cycles_give_no_growth": {"left_on_each_nm2": {"N*": 8.3, "CNC(CH3)NC*": 2.7, "CN*": 0.28, "CNC(CH2)NC*": 0.1}, "most_limiting_step": "CNC(CH2)NC* → CH2CNC* + CN*, in the dose and purge of N2H4. Its barrier on the bare face is 1.50 eV. Made ten times faster both ways, it raises the growth a few cycles later from 0.13 to 0.33, the most of 42 tried that pile up no residue. Over the last 20 of 200 more cycles the mean growth is 0.33 with that haste, and 0.13 without."}}, "RPBE": {"outcomes": {"50 to 650 °C": "no growth of Ni"}, "°C": [100, 150, 200, 250, 300, 350, 400], "Ni in a cycle": [0, 0, 0, 0, 0, 0, 0], "Ni from the precursor alone, with no sink for its carbon": [0, 0, 0, 0, 0, 0, 0], "Ni from the precursor alone, if its residues can form solids, and its carbon graphite, with no barrier": [0, 0, 0, 0, 0, 0, 0], "C left in broken ligands by its first dose": [0, 0, 0, 0, 0, 0, 0], "at_400_°C_where_the_cycles_give_no_growth": {"left_on_each_nm2": {"N*": 1.8}}}, "rev-vdW-DF2, if every adsorbate crowds every other": {"50 to 75 °C": "no growth of Ni, with solid Ni3N (which is unstable to its elements at 300 °C, and so stands for an impure film) favoured", "100 to 275 °C": "no growth of Ni, with solid C favoured", "300 to 350 °C": "self-limited growth, with solid C favoured", "375 to 650 °C": "self-limited growth"}}, "one_simulated_cycle": {"about": "Cycle 3 of rev-vdW-DF2's simulation at 375 °C, on each nm². Only the largest amounts are given.", "doses": [{"dose": "Ni(Me-amd)2", "gases_given_off_less_taken_up": {"H2(g)": 18, "HCN(g)": 15, "Ni(Me-amd)2(g)": -2.9, "N2(g)": 0.041, "C2H2(g)": 0.011}, "left_after_its_purge": {"C2*": 3.8, "C*": 0.12}}, {"dose": "N2H4", "gases_given_off_less_taken_up": {"H2(g)": 11000, "N2H4(g)": -5500, "N2(g)": 5400, "HCN(g)": 7.8, "NHNH(g)": 5.8, "NH3(g)": 0.17}, "left_after_its_purge": {"N*": 3.9}}]}, "simulated_window_up_to_400_°C": {"rev-vdW-DF2": "325 to 400 °C", "r²SCAN+rVV10": "350 to 400 °C", "optB88-vdW": "350 to 400 °C", "RPBE": "none", "agreement": "The functionals disagree on whether there is one.", "rev-vdW-DF2, if every adsorbate crowds every other": "375 to 400 °C", "what the precursor's own deposition leaves of each window if its carbon can also become graphite with no barrier": {"rev-vdW-DF2": "none", "r²SCAN+rVV10": "none", "optB88-vdW": "none"}, "caveat": "Within rev-vdW-DF2's window, a long dose of the precursor by itself favours solid C. It might go on decomposing on that solid, which the model can't show, so a real window may end far lower.", "solids_within_a_cycle": "At 375 °C rev-vdW-DF2 favours solid C after Ni(Me-amd)2, by 0.99 eV an atom; and Ni3N (which is unstable to its elements at 300 °C, and so stands for an impure film) after N2H4, by 0.10 eV an atom. The model keeps such atoms on top, for another dose to remove, so a real film may be less pure, or that solid.", "self-limited growth, without the window's other conditions": {"rev-vdW-DF2": "275 to 400 °C", "r²SCAN+rVV10": "300 to 400 °C", "optB88-vdW": "300 to 400 °C", "RPBE": "none"}}}